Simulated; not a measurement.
{"formula": "Nd2Ti2O5S2", "space_group": "I4/mmm", "property": "point defect", "of": {"defect": "F on O's site", "site": ["O", "8g", 0, 0.5, 0.0958]}, "method": {"name": "r²SCAN supercell at one k-point, searched from several starting structures in PBEsol, corrected for its size, and set against HSE06's band edges", "program": "VASP 6.6.1, with our DFT code for the band edges and the permittivity, and pydefect 0.10.1 for the correction"}, "notes": ["Charges from +1 to −1 were calculated, in a supercell of 99 atoms whose images lie 11.5 Å apart. There, at one mean-value k-point, away from Γ, VASP relaxed eleven defect structures with PBEsol, and then, with r²SCAN, the best at each charge that the defect held. A relaxation stops, often at its first step in the second functional, once it is predicted to gain under 4 meV more in the first or 8 meV in the second, and that gain is counted. One that runs out of steps may have up to 50 meV left. The size correction (after Kumagai and Oba) uses a static permittivity of 24 to 117 by axis. Of two sites it is on the one that is lowest at a charge of +1, by 0.27 eV in PBEsol. Its other charges were started only there, and on another site its levels may differ.", "Aligned by the mean electrostatic potential, HSE06's valence-band top lies 0.37 eV below r²SCAN's, and its conduction-band bottom 0.45 eV above r²SCAN's, whose gap is 1.20 eV with the supercell's settings. The 4f electrons of Nd are held in the core, so any band edge, level or trapping that they would bring is left out. Unless it is said below, a deep level stays put while those edges move, so its depth changes by that edge's shift.", "Only the nearest neighbours are listed, so longer bonds may be left out.", "The remaining notes are on the crystal's structure and ground state.", "Nd is calculated as trivalent, with its 4f electrons held in the core, so their moment and levels are left out. Its PAW file is pslibrary's, regenerated with an added f projector that was set by agreement with VASP.", "The gap in r²SCAN is typically 20 to 30% too narrow, by our tests."], "caution": "Some of these results are doubtful; see the notes after them.", "structure": {"cell": {"a": 3.847, "c": 23.306}, "sites": [["Nd", "4e", 0, 0, 0.3349], ["Ti", "4e", 0, 0, 0.0769], ["O", "2a", 0, 0, 0], ["O", "8g", 0, 0.5, 0.0958], ["S", "4e", 0, 0, 0.2032]], "relaxed_in": "r²SCAN", "starting_structure": "a measured one from the Crystallography Open Database"}, "values": {"host_band_gap_eV": 2.03, "stable_charges": [1, 0], "further_charges_may_be_stable": true, "transition_levels": [{"charges": "+1/0", "above_valence_band_eV": null, "below_conduction_band_eV": null}], "formation_energy_with_fermi_level_at_valence_band_top_eV": {"+1": -1.38, "0": null}, "formation_energy_with_fermi_level_in_mid_gap_eV": -0.37, "growth_for_these_energies": {"favours_the_defect": "most", "chemical_potentials_from_elements_at_0_K_eV": {"F": -4.83, "O": -4.21}, "in_equilibrium_with": ["solid Ti₄O₇ from the Materials Project", "solid TiS from the Materials Project", "solid NdSF from the Materials Project", "solid Nd₃Ti₃O₈S₂ (structure by analogy)"]}, "unpaired_electrons": {"+1": 0, "0": 1}}, "ground_state": {"method": "r²SCAN", "program": "our DFT code", "energy_above_hull_meV_per_atom": 0, "magnetic_order_without_4f_moments": "none"}, "notes_on_the_results": {"notes": ["It isn't known whether the defect can turn negative.", "At a charge of +1, it has 2 Ti at 2.12 Å and 2 Nd at 2.60 Å, where O had 2 Ti at 1.97 Å and 2 Nd at 2.51 Å. At a charge of 0 the defect has the localised electron. 30% of its orbital is on one Ti, with 53% in all on five more Ti, up to 5.3 Å away. The first Ti's 4 bonds to O, of 1.79 to 1.96 Å, lengthen by between 0.02 and 0.04 Å, its bond to F, of 2.12 Å, shortens by 0.04 Å, and its bond to S, of 2.90 Å, shortens by 0.04 Å.", "At a charge of −1 the extra electrons spread widely from each of the search's usual starting structures that settled in PBEsol, whose conduction band lies too low. So four distorted starting structures were relaxed again at a k-point where that band lies 0.41 eV higher. None gave a settled structure with those electrons localised in the gap. A DX centre isn't ruled out.", "These further numbers aren't settled. The distortion that traps the electron costs 0.45 eV, so that its light would peak at 1.43 eV.", "At a charge of 0 the electron is loosely trapped. In our tests such ones came out up to 1.1 eV deeper than in HSE06, so that charge's energy and levels aren't settled.", "These numbers aren't settled, and are only for information. With the Fermi level at the valence-band top, the formation energy came out at 0.51 eV at a charge of 0. A localised carrier's energy is from an orbital of the distorted cell without it, and moves with its band edge from r²SCAN to HSE06. Counted from the valence-band top, the runs put the level (+1/0) at 1.89 eV.", "F₂ and O₂ are taken as no richer than at 1000 K and 1 bar, and all else is at 0 K. With the Fermi level less than 1.38 eV above the valence-band top its energy is below zero, so it would form until it had pushed the Fermi level back."], "on_the_method": {"known_error": "Twenty donors' levels were 0.15 eV from measured ones on average, but the seven deeper than 0.1 eV were 0.4 off and the worst 1.4; formation energies were 0.5 eV off for Schottky and Frenkel pairs, nearly all in halides, and a like calculation of neutral oxygen vacancies was 0.8 eV off."}}, "run_times": {"this_property": ["Our DFT code, r²SCAN single point (11 atoms, 49 k-points): 8 s on 4 vCPUs (Intel Xeon).", "Our DFT code, HSE06 single point with band energies (11 atoms, 147 k-points, bands at 2 k-points): 2.1 min on 16 vCPUs (Intel Xeon).", "Our DFT code, r²SCAN single point with band energies (11 atoms, 144 k-points, bands at 4 k-points): 9 s on 4 vCPUs (Intel Xeon).", "Our DFT code, r²SCAN DFPT Γ-point phonons, permittivity and Born charges with their ground state (11 atoms, 128 k-points, 512-point k-mesh for the field's response in a reduced basis, 1,536-point k-mesh for the sum of the electric susceptibility): 11 min on 16 vCPUs (AMD EPYC).", "pydefect, finite-size charge corrections, 13 runs: 2 to 3 s each on 4 vCPUs, summing to 32 s.", "Its runs, timed or not, include those on the perfect crystal, and any on an element, but not those behind its hull of competing phases."]}}